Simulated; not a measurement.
{"formula": "Li3Co9O16", "space_group": "P1", "property": "electric field gradients and quadrupole couplings", "method": {"name": "r²SCAN+U (U = 2.3 eV on Co)", "program": "dft", "known_error": "In our tests on 74 crystals, none a known magnet or with a U, 83 quadrupole couplings lay typically 10% from the measured ones, but small ones can be far off, and in four salts with nearly degenerate d orbitals Fe's Mössbauer splittings were mostly 1.6 to 3 times too large."}, "notes": ["The gradients are for atoms at rest. Vzz is the tensor's principal value of largest size. A coupling is the size of eQVzz/h, for the isotope's tabulated quadrupole moment Q (Stone, IAEA, INDC(NDS)-0833, 2021). A site's number counts its element's sites in the structure's order.", "The gradients are those of the magnetic state, whose order, uneven filling of the orbitals or slight distortion can give a site a gradient or an asymmetry that the structure's symmetry forbids. Where it makes a site's atoms differ, the largest is given. An NQR line leaves out the hyperfine field of that order, which would split it.", "The remaining notes are on the crystal's structure and ground state.", "The crystal's structure is within 0.1 Å of space group P2.", "In our tests on oxides, the gap in r²SCAN with a U missed measured ones by 0.5 eV on average, and was about as often too wide as too narrow.", "r²SCAN+U can choose the wrong magnetic order, or give one to a crystal that really has none.", "With a U, an order of the d orbitals can distort a crystal far more than it really does."], "caution": "Some of these results are doubtful; see the notes after them.", "values": {"sites": {"Li1": {"Vzz_1e21_V_per_m2": -0.092, "asymmetry": 0.53, "isotope": "7Li", "quadrupole_coupling_size_MHz": 0.089, "highest_NQR_line_MHz": 0.047}, "Li2": {"Vzz_1e21_V_per_m2": 0.048, "asymmetry": 0.84, "isotope": "7Li", "quadrupole_coupling_size_MHz": 0.046, "highest_NQR_line_MHz": 0.026}, "Li3": {"Vzz_1e21_V_per_m2": 0.092, "asymmetry": 0.78, "isotope": "7Li", "quadrupole_coupling_size_MHz": 0.089, "highest_NQR_line_MHz": 0.049}, "Co1": {"Vzz_1e21_V_per_m2": -1.01, "asymmetry": 0.04, "Vzz_axis": "towards a neighbouring O", "isotope": "59Co", "quadrupole_coupling_size_MHz": 10.3, "highest_NQR_line_MHz": 2.21}, "Co2": {"Vzz_1e21_V_per_m2": -0.8, "asymmetry": 0.36, "Vzz_axis": "towards a neighbouring O", "isotope": "59Co", "quadrupole_coupling_size_MHz": 8.09, "highest_NQR_line_MHz": 1.71}, "Co3": {"Vzz_1e21_V_per_m2": 0.59, "asymmetry": 0.93, "Vzz_axis": "at 40° to its shortest bond (to O)", "isotope": "59Co", "quadrupole_coupling_size_MHz": 5.95, "highest_NQR_line_MHz": 1.15}, "Co4": {"Vzz_1e21_V_per_m2": -17.8, "asymmetry": 0.07, "Vzz_axis": "towards a neighbouring O", "isotope": "59Co", "quadrupole_coupling_size_MHz": 181, "highest_NQR_line_MHz": 38.8}, "Co5": {"Vzz_1e21_V_per_m2": -17.2, "asymmetry": 0.06, "Vzz_axis": "towards a neighbouring O", "isotope": "59Co", "quadrupole_coupling_size_MHz": 175, "highest_NQR_line_MHz": 37.5}, "Co6": {"Vzz_1e21_V_per_m2": -16.2, "asymmetry": 0.13, "Vzz_axis": "at 59° to its shortest bond (to O)", "isotope": "59Co", "quadrupole_coupling_size_MHz": 164, "highest_NQR_line_MHz": 35.1}, "Co7": {"Vzz_1e21_V_per_m2": 1.37, "asymmetry": 0.67, "Vzz_axis": "at 42° to its shortest bond (to O)", "isotope": "59Co", "quadrupole_coupling_size_MHz": 13.9, "highest_NQR_line_MHz": 2.83}, "Co8": {"Vzz_1e21_V_per_m2": 1.22, "asymmetry": 0.56, "Vzz_axis": "at 78° to its shortest bond (to O)", "isotope": "59Co", "quadrupole_coupling_size_MHz": 12.4, "highest_NQR_line_MHz": 2.57}, "Co9": {"Vzz_1e21_V_per_m2": -0.87, "asymmetry": 0.72, "Vzz_axis": "at 23° to its shortest bond (to O)", "isotope": "59Co", "quadrupole_coupling_size_MHz": 8.87, "highest_NQR_line_MHz": 1.79}, "O1": {"Vzz_1e21_V_per_m2": -3.89, "asymmetry": 0.14, "isotope": "17O", "quadrupole_coupling_size_MHz": 2.41, "highest_NQR_line_MHz": 0.721}, "O2": {"Vzz_1e21_V_per_m2": -3.94, "asymmetry": 0.12, "isotope": "17O", "quadrupole_coupling_size_MHz": 2.44, "highest_NQR_line_MHz": 0.729}, "O3": {"Vzz_1e21_V_per_m2": -6.27, "asymmetry": 0.9, "isotope": "17O", "quadrupole_coupling_size_MHz": 3.88, "highest_NQR_line_MHz": 1.04}, "O4": {"Vzz_1e21_V_per_m2": -6.31, "asymmetry": 0.81, "isotope": "17O", "quadrupole_coupling_size_MHz": 3.9, "highest_NQR_line_MHz": 1.07}, "O5": {"Vzz_1e21_V_per_m2": -3.99, "asymmetry": 0.26, "isotope": "17O", "quadrupole_coupling_size_MHz": 2.47, "highest_NQR_line_MHz": 0.731}, "O6": {"Vzz_1e21_V_per_m2": 4.74, "asymmetry": 0.02, "isotope": "17O", "quadrupole_coupling_size_MHz": 2.93, "highest_NQR_line_MHz": 0.88}, "O7": {"Vzz_1e21_V_per_m2": -4.19, "asymmetry": 0.23, "isotope": "17O", "quadrupole_coupling_size_MHz": 2.59, "highest_NQR_line_MHz": 0.77}, "O8": {"Vzz_1e21_V_per_m2": -5.23, "asymmetry": 0.64, "isotope": "17O", "quadrupole_coupling_size_MHz": 3.24, "highest_NQR_line_MHz": 0.91}, "O9": {"Vzz_1e21_V_per_m2": -4.75, "asymmetry": 0.56, "isotope": "17O", "quadrupole_coupling_size_MHz": 2.94, "highest_NQR_line_MHz": 0.837}, "O10": {"Vzz_1e21_V_per_m2": 4.74, "asymmetry": 0.33, "isotope": "17O", "quadrupole_coupling_size_MHz": 2.93, "highest_NQR_line_MHz": 0.862}, "O11": {"Vzz_1e21_V_per_m2": -5.23, "asymmetry": 0.35, "isotope": "17O", "quadrupole_coupling_size_MHz": 3.24, "highest_NQR_line_MHz": 0.948}, "O12": {"Vzz_1e21_V_per_m2": 4.63, "asymmetry": 0.32, "isotope": "17O", "quadrupole_coupling_size_MHz": 2.87, "highest_NQR_line_MHz": 0.843}, "O13": {"Vzz_1e21_V_per_m2": -4.5, "asymmetry": 0.69, "isotope": "17O", "quadrupole_coupling_size_MHz": 2.78, "highest_NQR_line_MHz": 0.776}, "O14": {"Vzz_1e21_V_per_m2": -5.43, "asymmetry": 0.62, "isotope": "17O", "quadrupole_coupling_size_MHz": 3.36, "highest_NQR_line_MHz": 0.946}, "O15": {"Vzz_1e21_V_per_m2": -4.02, "asymmetry": 0.21, "isotope": "17O", "quadrupole_coupling_size_MHz": 2.49, "highest_NQR_line_MHz": 0.74}, "O16": {"Vzz_1e21_V_per_m2": 1.87, "asymmetry": 0.07, "isotope": "17O", "quadrupole_coupling_size_MHz": 1.16, "highest_NQR_line_MHz": 0.347}}}, "structure": {"cell": {"a": 5.653, "b": 5.677, "c": 7.994, "alpha": 90.03, "beta": 90.04, "gamma": 90.55}, "sites": [["Li", "1a", 0, 0, 0], ["Li", "1a", 0.0043, 0.5001, 0.2586], ["Li", "1a", 0.5006, 0.4999, 0.5098], ["Co", "1a", 0.0023, 0.2537, 0.6315], ["Co", "1a", 0.0024, 0.7464, 0.6316], ["Co", "1a", 0.247, 0.501, 0.881], ["Co", "1a", 0.2487, 0.0011, 0.3793], ["Co", "1a", 0.5011, 0.7497, 0.1313], ["Co", "1a", 0.5024, 0.2511, 0.1311], ["Co", "1a", 0.5044, 0.9993, 0.7552], ["Co", "1a", 0.7533, 0.999, 0.3794], ["Co", "1a", 0.7564, 0.4992, 0.8811], ["O", "1a", 0.0004, 0.2777, 0.8677], ["O", "1a", 0.003, 0.7222, 0.8678], ["O", "1a", 0.0064, 0.7799, 0.3922], ["O", "1a", 0.0086, 0.2203, 0.3919], ["O", "1a", 0.2264, 0.5019, 0.6465], ["O", "1a", 0.2272, 0.0016, 0.6156], ["O", "1a", 0.2803, 0.0018, 0.14], ["O", "1a", 0.2845, 0.5019, 0.1229], ["O", "1a", 0.4931, 0.7766, 0.3646], ["O", "1a", 0.4976, 0.2737, 0.8986], ["O", "1a", 0.5002, 0.2232, 0.3652], ["O", "1a", 0.5067, 0.7256, 0.899], ["O", "1a", 0.7196, 0.9984, 0.1399], ["O", "1a", 0.721, 0.4986, 0.1237], ["O", "1a", 0.7783, 0.4983, 0.6455], ["O", "1a", 0.7786, 0.9983, 0.6149]], "relaxed_in": "r²SCAN+U (U = 2.3 eV on Co)", "starting_structure": "a guess, made by putting other elements into another crystal's structure, and relaxing or resizing it with learned potentials"}, "ground_state": {"method": "r²SCAN+U", "program": "dft", "energy_above_hull_meV_per_atom": 18, "magnetic_order": "ferrimagnetic", "kind_of_order_is_decided_in_this_method": false}, "notes_on_the_results": {"notes": ["By Löwdin's projections, Co4's d orbitals hold 7.07 electrons, and dxy + dx²−y² − (dxz + dyz)/2 − dz² is −0.62, with z along the axis of Vzz; Co5's d orbitals hold 7.07 electrons, and dxy + dx²−y² − (dxz + dyz)/2 − dz² is −0.59, with z along the axis of Vzz; Co6's d orbitals hold 7.06 electrons, and dxy + dx²−y² − (dxz + dyz)/2 − dz² is −0.50, with z along the axis of Vzz. These counts move charge from anions to cations, so they compare only between sites with like neighbours, and to about 0.03 electron. A positive imbalance makes Vzz more positive, but uneven p orbitals, which aren't counted, often outweigh it.", "Where the asymmetry is near 1, Vzz's sign and axis say little.", "The remaining notes are on the crystal's structure and ground state.", "The crystal's relaxation began in space group P-4m2 with 28 atoms in the primitive cell, and didn't keep that symmetry.", "The magnetic order is undecided, since the lowest states are too close to rank with confidence.", "The gap depends on the order: in r²SCAN+U and on the same k-points, another state, with opposed spins and no net moment, has a gap that is 0.06 eV narrower.", "The electrons with a U may settle in several states, and this is the lowest that a search found in this cell."]}, "run_times": {"this_property": ["r²SCAN+U single point with electric field gradients (28 atoms, 160 k-points, spin-polarised): 6.9 min on 16 vCPUs (Intel Xeon).", "r²SCAN+U single point (28 atoms, 160 k-points, spin-polarised): 3.0 min on 16 vCPUs (AMD EPYC).", "Together these used 2.6 vCPU-hours."]}}